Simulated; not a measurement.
{"guest": "Rh", "face": "W(100)", "about": "Rh in place of W, from the face inwards. That bears on whether it gathers at the face of a growing film of W, or is buried in it.", "method": "Plane-wave PAW DFT in VASP 6.6.1, with its usual datasets at 450 eV. rev-vdW-DF2 made the structures, from the proposals of the learned potential PET-MAD. RPBE, BEEF-vdW and r²SCAN+rVV10 are single points on those, with all lengths scaled to each one's own lattice. The face is an ideal one, in a small cell with no other defect, and energies are electronic unless they say otherwise. The slab is W56, 9.4 Å thick with its lowest 16 atoms held, in a cell of 0.81 nm² by 23 Å. Its k-mesh is 3×3 for structures and 4×4 shifted for energies, which are extrapolated from a Gaussian smearing of 0.2 eV, and have a dipole correction. The slab's runs have no spin, and each state was tested for a magnet from one start in rev-vdW-DF2. Against rev-vdW-DF2's, lengths are +0.8% in RPBE, +0.5% in BEEF-vdW, -0.1% in r²SCAN+rVV10. The guest is counted from solid Rh, and the atom that it replaces from solid W.", "search": "One W atom was replaced in each of 4 of its planes. At each site, PET-MAD relaxed 32 starts up to 1.5 Å off the site, and DFT the lowest one or two that stayed within 2.4 Å of it and left the other atoms on theirs. Any structure in which whole planes of the film had slid was set aside, even if lower, since these values are for the unfaulted film. The guest may be lower between the atoms, on top of the face, or where a neighbour has filled the site, none of which is sought here, and nor is any barrier.", "known_errors": ["Our check against measurements, mostly quoted ones, had only lone atoms in pure metals, with no halogen and only two on a lattice site. It added the interstitials' zero-point energies. For the deepest H's energy against the enthalpy of solution in the bulk, in 14 cases (H), rev-vdW-DF2 was off by a mean 0.11 eV (24% of their mean size), and by 21% in the changes between them, which met our mark. The first figure is 42% in RPBE, 52% in BEEF-vdW and 23% in r²SCAN+rVV10. For the face's state against the deepest, beside the enthalpy of segregation, in 15 cases (C, S, Si and H), rev-vdW-DF2 was off by a mean 0.29 eV (23% of their mean size), and by 56% in the changes between them, which missed our mark. The first figure is 25% in RPBE, 25% in BEEF-vdW and 30% in r²SCAN+rVV10. Those on a lattice site were off by 0.70 eV (50%) and 0.75 eV (79%), against measurements that we had marked beforehand as weak.", "In random samples, the differences between a case's states and tops moved by a mean 0.01 eV (1% of their mean size) and at most 0.10 eV, in 174 cases, with two more k-points each way in rev-vdW-DF2. Lone atoms' formation energies then moved by a mean 0.01 eV (1% of their mean size) and at most 0.14 eV, in 171 cases. The Bader charges' grid wasn't tested.", "Our DFT code, a second code with its own datasets, differed on the energies between states and tops by a mean 0.02 eV (1% of their mean size) and at most 0.14 eV, in 122 cases, and in r²SCAN+rVV10 by a mean 0.02 eV (1% of their mean size) and at most 0.15 eV, in 122 cases. It didn't repeat the formation energies.", "On lattice sites, a larger slab moved those differences in rev-vdW-DF2 by a mean 0.11 eV (13% of their mean size) and at most 0.53 eV, in 18 cases, and the formation energies by a mean 0.09 eV (5% of their mean size) and at most 0.59 eV, in 20 cases.", "Between the atoms, a larger slab moved those differences in rev-vdW-DF2 by a mean 0.08 eV (4% of their mean size) and at most 0.37 eV, in 9 cases, and the formation energies by a mean 0.05 eV (4% of their mean size) and at most 0.20 eV, in 9 cases.", "With three times the starts, on the same potential, 1 of 119 states and 1 of 15 tops were new or over 0.05 eV lower."], "sites": [{"site_under_the_outermost_atoms_Å": 0.0, "the_guest_lies": "in the site", "formation_energy_eV": {"rev-vdW-DF2": -1.23, "RPBE": -1.24, "BEEF-vdW": -1.28, "r²SCAN+rVV10": -1.12, "range": "0.16 eV, 13% of their mean size", "signs": "agree"}, "energy_over_that_at_4.6_Å_eV": {"rev-vdW-DF2": -1.91, "RPBE": -1.94, "BEEF-vdW": -2.01, "r²SCAN+rVV10": -1.93, "range": "0.10 eV, 5% of their mean size", "signs": "agree"}, "in_rev-vdW-DF2": {"move_off_the_site_Å": 0.27, "height_over_the_clean_face's_outermost_atoms_Å": -0.1, "nearest_neighbours_Å": {"W": [2.64, 2.65, 2.65, 2.65, 2.97, 3.09, 3.09]}, "bader_charge_e": -0.7, "largest_move_of_a_film_atom_Å": 0.47, "it_and_its_neighbours_Å": "Rh 0.00 0.00 -0.10; W -2.24 0.00 -1.50; W -0.01 -2.27 -1.45; W -0.01 2.27 -1.45; W 2.28 0.00 -1.45; W 0.01 0.00 -3.06; W 2.16 -2.20 -0.06; W 2.16 2.20 -0.06"}}, {"site_under_the_outermost_atoms_Å": 1.5, "the_guest_lies": "in the site", "formation_energy_eV": {"rev-vdW-DF2": 0.84, "RPBE": 0.85, "BEEF-vdW": 0.86, "r²SCAN+rVV10": 1.1, "range": "0.26 eV, 28% of their mean size", "signs": "agree"}, "energy_over_that_at_4.6_Å_eV": {"rev-vdW-DF2": 0.16, "RPBE": 0.15, "BEEF-vdW": 0.13, "r²SCAN+rVV10": 0.3, "range": "0.17 eV, 92% of their mean size", "signs": "agree"}, "in_rev-vdW-DF2": {"move_off_the_site_Å": 0.41, "height_over_the_clean_face's_outermost_atoms_Å": -1.07, "nearest_neighbours_Å": {"W": [2.76, 2.76, 2.76, 2.76, 2.98, 2.98, 2.98, 2.99, 3.13, 3.13, 3.14, 3.14]}, "bader_charge_e": -0.7, "largest_move_of_a_film_atom_Å": 0.55, "it_and_its_neighbours_Å": "Rh 0.00 0.00 -1.07; W 2.54 0.00 0.01; W -0.02 2.54 0.01; W -0.02 -2.54 0.01; W -2.54 0.00 0.01; W 2.19 0.00 -3.08; W -0.01 2.20 -3.08; W -0.01 -2.20 -3.08; W -2.21 0.00 -3.08; W 2.19 2.20 -1.46; W 2.19 -2.20 -1.46; W -2.21 2.20 -1.46; W -2.21 -2.20 -1.46"}}, {"site_under_the_outermost_atoms_Å": 3.1, "the_guest_lies": "in the site", "formation_energy_eV": {"rev-vdW-DF2": 0.95, "RPBE": 0.93, "BEEF-vdW": 0.98, "r²SCAN+rVV10": 1.07, "range": "0.14 eV, 14% of their mean size", "signs": "agree"}, "energy_over_that_at_4.6_Å_eV": {"rev-vdW-DF2": 0.27, "RPBE": 0.24, "BEEF-vdW": 0.25, "r²SCAN+rVV10": 0.26, "range": "0.03 eV, 12% of their mean size", "signs": "agree"}, "in_rev-vdW-DF2": {"move_off_the_site_Å": 0.01, "height_over_the_clean_face's_outermost_atoms_Å": -3.07, "nearest_neighbours_Å": {"W": [2.74, 2.76, 2.76, 2.76, 2.77, 2.77, 2.78, 2.81, 3.03, 3.12, 3.12, 3.14, 3.19, 3.19]}, "bader_charge_e": -0.75, "largest_move_of_a_film_atom_Å": 0.06, "it_and_its_neighbours_Å": "Rh 0.00 0.00 -3.07; W 2.24 0.00 -4.65; W -2.24 0.00 -1.45; W -0.03 -2.26 -4.65; W -0.03 2.26 -4.65; W -0.08 -2.26 -1.46; W -0.08 2.26 -1.46; W -2.28 0.00 -4.65; W 2.30 0.00 -1.45; W 0.21 0.00 -0.04; W 2.19 -2.22 -3.08; W 2.19 2.22 -3.08; W -0.02 0.00 -6.20; W -2.28 -2.23 -3.09; W -2.28 2.23 -3.09"}}, {"site_under_the_outermost_atoms_Å": 4.6, "the_guest_lies": "in the site", "formation_energy_eV": {"rev-vdW-DF2": 0.68, "RPBE": 0.7, "BEEF-vdW": 0.73, "r²SCAN+rVV10": 0.81, "range": "0.13 eV, 18% of their mean size", "signs": "agree"}, "in_rev-vdW-DF2": {"move_off_the_site_Å": 0.03, "height_over_the_clean_face's_outermost_atoms_Å": -4.68, "nearest_neighbours_Å": {"W": [2.75, 2.76, 2.76, 2.77, 2.77, 2.78, 2.78, 2.78, 3.13, 3.13, 3.13, 3.14, 3.15, 3.15]}, "bader_charge_e": -0.78, "largest_move_of_a_film_atom_Å": 0.06, "it_and_its_neighbours_Å": "Rh 0.00 0.00 -4.68; W -2.25 0.00 -6.26; W 0.02 2.26 -6.26; W 0.02 -2.26 -6.26; W 2.27 0.00 -6.25; W 2.26 0.00 -3.06; W -2.26 0.00 -3.06; W 0.04 2.26 -3.07; W 0.04 -2.26 -3.07; W -2.20 2.22 -4.65; W -2.20 -2.22 -4.65; W 0.02 0.00 -7.81; W -0.02 0.00 -1.54; W 2.24 2.22 -4.65; W 2.24 -2.22 -4.65"}}], "doubts": ["Some of these results are doubtful; see the notes after them."], "notes_on_the_results": {"doubts": ["The state at 0.0 Å has a whole plane of the film shifted sideways by 0.3 Å, so its energy may depend on the slab's size."]}, "run_times": ["rev-vdW-DF2 single points on a crystal at several volumes in VASP, 2 runs (1 atoms): 361 to 403 s each on 16 vCPUs (AMD EPYC).", "RPBE single points on a crystal at several volumes in VASP, 2 runs (1 atoms): 21 to 28 s each on 16 vCPUs (AMD EPYC, Intel Xeon).", "BEEF-vdW single points on a crystal at several volumes in VASP, 2 runs (1 atoms): 228 to 242 s each on 16 vCPUs (Intel Xeon).", "r²SCAN+rVV10 single points on a crystal at several volumes in VASP, 2 runs (1 atoms): 82 to 94 s each on 16 vCPUs (AMD EPYC).", "a search with the learned potential PET-MAD, 5 runs (56 atoms): 40 to 141 s each on 16 vCPUs (AMD EPYC).", "rev-vdW-DF2 relaxation of a slab in VASP, with the learned potential PET-MAD choosing the steps, 7 runs (56 atoms): 1,185 to 2,569 s each on 16 vCPUs (AMD EPYC, Intel Xeon).", "rev-vdW-DF2 single point on a slab in VASP, with Bader's charges by critic2, 5 runs (56 atoms): 755 to 1,062 s each on 16 vCPUs (AMD EPYC, Intel Xeon).", "RPBE, BEEF-vdW and r²SCAN+rVV10 single points on a slab in VASP, 5 runs (56 atoms): 2,717 to 5,733 s each on 16 vCPUs (AMD EPYC, Intel Xeon).", "rev-vdW-DF2 test for spin in VASP, 5 runs (56 atoms): 2,175 to 16,807 s each on 16 vCPUs (AMD EPYC, Intel Xeon)."]}